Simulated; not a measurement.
{"formula": "Ba2RhAu3Sn4", "space_group": "P-4m2", "property": "electric field gradients and quadrupole couplings", "method": {"name": "r²SCAN", "program": "dft", "known_error": "These runs use's own PAW data, which differ from the ground state's."}, "notes": ["The gradients are for atoms at rest. Vzz is the tensor's principal value of largest size. A coupling is the size of eQVzz/h, for the isotope's tabulated quadrupole moment Q (Stone, IAEA, INDC(NDS)-0833, 2021). A site's number counts its element's sites in the structure's order.", "Spin–orbit coupling is left out, which can move the gradients at and beside Au and Sn. In our tests it moved some heavy elements' by next to nothing, and Bi's in Bi₂Se₃ by over half."], "caution": "Some of these results are doubtful; see the notes after them.", "structure": {"cell": {"a": 4.795, "c": 11.149}, "sites": [["Ba", "2g", 0, 0.5, 0.2435], ["Rh", "1a", 0, 0, 0], ["Au", "1b", 0.5, 0.5, 0], ["Au", "2g", 0, 0.5, 0.6366], ["Sn", "1c", 0.5, 0.5, 0.5], ["Sn", "1d", 0, 0, 0.5], ["Sn", "2g", 0, 0.5, 0.8864]], "relaxed_in": "r²SCAN", "starting_structure": "a calculated one from the Alexandria database"}, "values": {"sites": {"Ba": {"Vzz_1e21_V_per_m2": 1.61, "asymmetry": 0.25, "isotope": "137Ba", "quadrupole_coupling_size_MHz": 9.17, "highest_NQR_line_MHz": 4.63}, "Rh": {"Vzz_1e21_V_per_m2": 3.01, "asymmetry": 0.0}, "Au1": {"Vzz_1e21_V_per_m2": 7.3, "asymmetry": 0.0, "Vzz_axis": "along c", "isotope": "197Au", "quadrupole_coupling_size_MHz": 96.5, "highest_NQR_line_MHz": 48.3}, "Au2": {"Vzz_1e21_V_per_m2": -2.44, "asymmetry": 0.58, "Vzz_axis": "along c (towards a neighbouring Sn)", "isotope": "197Au", "quadrupole_coupling_size_MHz": 32.3, "highest_NQR_line_MHz": 17.1}, "Sn1": {"Vzz_1e21_V_per_m2": -15.3, "asymmetry": 0.0}, "Sn2": {"Vzz_1e21_V_per_m2": -14.8, "asymmetry": 0.0}, "Sn3": {"Vzz_1e21_V_per_m2": -4.46, "asymmetry": 0.08}}}, "ground_state": {"method": "r²SCAN", "program": "dft", "energy_above_hull_meV_per_atom": 39, "magnetic_order": "none"}, "notes_on_the_results": {"notes": ["At Au1, a coarser mesh of k-points changes the gradient by 6%.", "At Au2, a coarser mesh of k-points changes the gradient by 21%.", "By Löwdin's projections in the DFT code, Au1's d orbitals hold 9.62 electrons, and dxy + dx²−y² − (dxz + dyz)/2 − dz² is −0.02, with z along the axis of Vzz; Au2's d orbitals hold 9.62 electrons, and dxy + dx²−y² − (dxz + dyz)/2 − dz² is −0.01, with z along the axis of Vzz. These counts move charge from anions to cations, so they compare only between sites with like neighbours, and to about 0.03 electron. A positive imbalance makes Vzz more positive, but uneven p orbitals, which aren't counted, often outweigh it.", "The gradient at Au1 and Au2 is less sure than the known error says. Those of linear gold(I) were 11 to 38% too small, and those of square-planar gold(III) up to 1.9 mm/s off, most of all where the measured one is near zero.", "At Ba, Rh, Sn1, Sn2 and Sn3, a coarser mesh of k-points may change the gradient by up to a quarter, or by 0.04 × 10²¹ V/m² where it is small."]}, "run_times": {"this_property": ["r²SCAN single point with electric field gradients (10 atoms, 1,440 k-points): 64 s on 4 vCPUs (Intel Xeon).", "r²SCAN single point with electric field gradients on a coarser k-mesh as a check (10 atoms, 726 k-points): 63 s on 4 vCPUs (Intel Xeon).", "r²SCAN single point (10 atoms, 384 k-points): 47 s on 4 vCPUs (AMD EPYC).", "Together these used 12 vCPU-minutes."]}}